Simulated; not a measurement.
{"formula": "SiC", "space_group": "P6_3mc", "property": "point defect", "of": {"defect": "C vacancy"}, "method": {"name": "HSE06 supercell at one k-point, with the atoms relaxed from where r²SCAN left them after a search in PBEsol, and corrected for its size, with r²SCAN's changes of energy in a larger supercell of 156 atoms", "program": "VASP 6.6.1, with our DFT code for the band gap and the permittivities, and pydefect 0.10.1 for the correction", "known_error": "Seven anion vacancies' levels were 0.5 eV from measured ones on average; those tests had no larger supercell and no relaxation in the hybrid."}, "notes": ["Charges from +4 to −4 were calculated, in a supercell of 64 atoms whose images lie 9.6 Å apart. There, at one mean-value k-point, away from Γ, VASP relaxed 24 defect structures with PBEsol, and then, with r²SCAN, the best at each charge that the defect held. A relaxation stops, often at its first step in the second functional, once it is predicted to gain under 4 meV more in the first or 8 meV in the second, and that gain is counted. One that runs out of steps may have up to 50 meV left. The size correction (after Kumagai and Oba) uses a static permittivity of 9.6 to 10.7 by axis.", "The remaining notes are on the crystal's structure and ground state.", "The gap in r²SCAN is typically 20 to 30% too narrow, by our tests."], "caution": "Some of these results are doubtful; see the notes after them.", "values": {"host_band_gap_eV": 3.16, "stable_charges": [2, 1, 0, -2], "further_charges_may_be_stable": true, "transition_levels": [{"charges": "+2/+1", "above_valence_band_eV": 1.66, "below_conduction_band_eV": 1.5}, {"charges": "+1/0", "above_valence_band_eV": 1.74, "below_conduction_band_eV": 1.42}, {"charges": "0/-2", "above_valence_band_eV": 2.65, "below_conduction_band_eV": 0.51}], "capture_of_a_carrier": {"charge_before": 1, "captures": "hole", "zero_phonon_line_eV": 1.66, "relaxation_energy_eV": 0.44, "mean_phonon_energy_meV": 73, "huang_rhys_factor": 6.0, "classical_barrier_to_nonradiative_capture_eV": 0.86, "emission_peak_if_radiative_eV": 1.22, "emission_width_at_300_K_eV": 0.45}}, "structure": {"cell": {"a": 3.075, "c": 5.048}, "sites": [["Si", "2b", "1/3", "2/3", 0], ["C", "2b", "1/3", "2/3", 0.3758]], "relaxed_in": "r²SCAN", "starting_structure": "a measured one from the Crystallography Open Database"}, "ground_state": {"method": "r²SCAN", "program": "our DFT code", "energy_above_hull_meV_per_atom": 0, "magnetic_order": "none"}, "notes_on_the_results": {"notes": ["VASP then relaxed the perfect cell and seven of the defect's structures in HSE06, on the same lattice. The perfect cell's atoms hardly moved. The valence-band top is the perfect cell's highest level, moved by r²SCAN's step from its k-point to the true top, and the gap of 3.2 eV is HSE06's by our DFT code.", "With r²SCAN, VASP also relaxed the states that are stable or nearly so in a larger supercell, of 156 atoms whose images lie 12.2 Å apart, and corrected them likewise. That changed their energies by +0.30 eV at +2, +0.27 eV at +1, +0.11 eV at 0, +0.10 eV at −1 and +0.06 eV at −2. HSE06 wasn't run in that cell, and its energies at those charges are given the same changes. A still larger cell might move a level by up to as much again, either way.", "As the Fermi level rises through the gap, the defect's charge goes from +2 to +1, then 0, then −2. (+2/+1) lies 1.66 eV above the valence-band top and 1.50 eV below the conduction-band bottom. (+1/0) lies 1.74 eV above the valence-band top and 1.42 eV below the conduction-band bottom. (0/−2) lies 2.65 eV above the valence-band top and 0.51 eV below the conduction-band bottom. It takes more than one electron at once, but there the charge −1 lies 0.03 eV higher, so near that a negative U isn't shown.", "Counting from the valence-band top, the study from r²SCAN's energies, in the same gap, has (+2/+1) at 1.66 eV; (+1/0) at 1.89 eV; (0/−1) at 2.66 eV; (−1/−2) at 2.72 eV.", "At a charge of +2, its 4 nearest Si (at first 1.89 Å away) move about 0.1 Å outwards. At a charge of +1, with one unpaired electron and 48% of the atoms' spin on one Si, its 4 nearest Si (at first 1.89 Å away) move about 0.05 Å outwards. At a charge of 0, its 4 nearest Si (at first 1.89 Å away) move about 0.05 Å inwards. At a charge of −2, its 4 nearest Si (at first 1.89 Å away) move by up to 0.7 Å inwards.", "The defect's own relaxation in HSE06 gained 0.00 eV at +2, 0.01 eV at +1, 0.01 eV at 0, 0.00 eV at −1, 0.00 eV at −2, 0.00 eV at −3 and 0.01 eV at −4.", "At a charge of +1 the defect can capture a hole from the valence-band top, which frees 1.66 eV. The atoms then move, by 0.9 amu^½ Å in mass-weighted distance, and give 0.44 eV to phonons, so the emission peaks at 1.22 eV. Of that relaxation, 0.14 eV is the correction for the cell's size, mostly for the ions' polarisation beyond it. The motion and its forces are only those within the cell. By the forces that set off that motion, the phonons' mean energy is 73 meV, and so the Huang–Rhys factor is 6.0. That makes the band 0.42 eV wide at half its height in the cold, and 0.45 eV at 300 K. The two states' parabolas cross 0.86 eV up, which is the classical barrier to capture without light. Any error in HSE06's gap passes into these energies. Stiff modes rule the phonons' mean energy, so the Huang–Rhys factor is a lower bound. In our one test, HSE06 put the emission of C in GaN 0.6 eV too low.", "The charge +1 is stable by only 0.04 eV, which is within this method's error, so it may not be stable at all. HSE06 often makes so wide a gap too narrow, by a few tenths of an eV or, in the widest, by over 2 eV, so levels may lie further from one edge or both than is given, and one just inside the true gap may be missed.", "Another form of this crystal is 4 meV per atom lower, so this one may be unstable to a distortion that this supercell can't hold.", "The remaining notes are on the crystal's structure and ground state.", "Another structure of this formula is level with the crystal within the error of its estimate. The estimate rests on a stored DFT result in VASP's r²SCAN, shifted by a fit to the scale of our DFT code's r²SCAN. Only the shift depends on a structure that a learned potential relaxed."]}, "run_times": {"this_property": ["Our DFT code, r²SCAN single point (4 atoms, 320 k-points): 3 s on 4 vCPUs (AMD EPYC).", "Our DFT code, HSE06 single point with band energies (4 atoms, 320 k-points, bands at 1 k-point): 7 s on 16 vCPUs (AMD EPYC).", "Our DFT code, r²SCAN single point with band energies (4 atoms, 600 k-points, bands at 4 k-points): 3 s on 4 vCPUs (AMD EPYC).", "Our DFT code, r²SCAN DFPT Γ-point phonons, permittivity and Born charges with their ground state (4 atoms, 320 k-points, 320-point k-mesh for the density and further k-points of its own for the field's response): 12 s on 4 vCPUs (AMD EPYC).", "pydefect, finite-size charge corrections, 39 runs: 2 to 3 s each on 4 vCPUs (AMD EPYC), summing to 82 s.", "Its runs, timed or not, include those on the perfect crystal, and the semilocal search for the defect's structures."]}}